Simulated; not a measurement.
{"formula": "C14H12ClNO3", "space_group": "P-1", "property": "effective masses", "method": {"name": "r²SCAN+rVV10 without spin–orbit coupling or phonons, as the bare bands' conductivity masses, averaged over each edge's carriers at 300 K", "program": "The DFT code and BoltzTraP2 26.3.1"}, "notes": ["A carrier's mass is the harmonic mean over directions.", "The distance to the next band is the least at one k-point, among the states within 0.1 eV of the edge.", "Values are capped at 50 mₑ. A heavier mass is only rough, and the interpolation's noise can make it far too light.", "Coordinates of k are in the reciprocal axes of the conventional cell.", "The remaining notes are on the crystal's structure and ground state.", "In a crystal of molecules, the gap in r²SCAN+rVV10 was typically 35 to 45% narrower than by G₀W₀ in our tests."], "values": {"electron_mass_mₑ": 5.4, "electron_masses_by_direction_mₑ": {"at 17° from [101]": 2.5, "at 9° from [110]": 7.5, "at 19° from [1−1−1]": 34}, "electron_density_of_states_mass_mₑ": 8.1, "effective_density_of_conduction_states_at_300_K_per_cm3": 5.8e+20, "conduction_bottom_at": "zone-boundary point k = (0.5, 0, −0.5)", "distance_to_the_next_conduction_band_eV": 0.15, "hole_mass_mₑ": 7.4, "hole_masses_by_direction_mₑ": {"at 2° from [1−11]": 2.9, "at 23° from a": 28, "at 20° from [111]": "over 50"}, "hole_density_of_states_mass_mₑ": 11, "effective_density_of_valence_states_at_300_K_per_cm3": 8.9e+20, "valence_top_at": "Γ", "distance_to_the_next_valence_band_eV": 0.01}, "structure": {"cell": {"a": 7.226, "b": 8.115, "c": 10.443, "alpha": 100.45, "beta": 101.62, "gamma": 90.43}, "sites": [["C", "2i", 0.0162, 0.0606, 0.181], ["C", "2i", 0.1053, 0.1878, 0.1306], ["C", "2i", 0.1015, 0.5639, 0.3441], ["C", "2i", 0.1277, 0.7361, 0.391], ["C", "2i", 0.1302, 0.9642, 0.2648], ["C", "2i", 0.1782, 0.4525, 0.4242], ["C", "2i", 0.1884, 0.9668, 0.8529], ["C", "2i", 0.2051, 0.7364, 0.9728], ["C", "2i", 0.2293, 0.7971, 0.5196], ["C", "2i", 0.2813, 0.515, 0.551], ["C", "2i", 0.2935, 0.8557, 0.9298], ["C", "2i", 0.2997, 0.6141, 0.0501], ["C", "2i", 0.3086, 0.6862, 0.5999], ["C", "2i", 0.339, 0.9895, 0.306], ["H", "2i", 0.0207, 0.5177, 0.2445], ["H", "2i", 0.1021, 0.1668, 0.7342], ["H", "2i", 0.1553, 0.3187, 0.3893], ["H", "2i", 0.2466, 0.9311, 0.5577], ["H", "2i", 0.2553, 0.6248, 0.1452], ["H", "2i", 0.2603, 0.4854, 0.998], ["H", "2i", 0.3899, 0.7313, 0.6994], ["H", "2i", 0.3771, 0.1142, 0.3664], ["H", "2i", 0.3994, 0.8957, 0.3623], ["H", "2i", 0.4026, 0.985, 0.2193], ["H", "2i", 0.4464, 0.8663, 0.9514], ["H", "2i", 0.4522, 0.6355, 0.0687], ["O", "2i", 0.014, 0.7164, 0.9476], ["O", "2i", 0.2722, 0.2265, 0.1477], ["O", "2i", 0.2739, 0.0797, 0.8159], ["N", "2i", 0.0438, 0.8445, 0.306], ["Cl", "2i", 0.3714, 0.3751, 0.6527]], "relaxed_in": "r²SCAN+rVV10", "starting_structure": "a measured one from the Crystallography Open Database"}, "ground_state": {"method": "r²SCAN+rVV10", "program": "dft", "energy_above_hull_meV_per_atom": 246, "magnetic_order": "none"}, "notes_on_the_results": {"notes": ["Holes, whose edge lies at Γ: 2.85 mₑ at 2° from [1−11], 28.0 at 23° from a and 57 at 20° from [111], with a harmonic mean of 7.43. Their density-of-states mass, with all bands and valleys, is 10.8 mₑ. At the edge's own wavevector, the next band lies 0.18 eV lower. Among the states within 0.1 eV of the edge, that vertical distance falls to about 0.01 eV."], "on_the_method": {"known_error": "We have no test on crystals of molecules or on bands as narrow as its electrons' and holes', whose masses depend strongly on the functional, and whose real carriers often hop as small polarons."}}, "run_times": {"this_property": ["r²SCAN+rVV10 single point with band energies, 7 runs (62 atoms, 18 k-points): from 12 s (bands at 2 k-points) to 1.7 min (bands at 320 k-points) on 16 vCPUs (Intel Xeon), summing to 5.9 min.", "BoltzTraP2, band interpolation and Boltzmann transport (62 atoms, 6 bands, 606 irreducible k-points): 24 s on 4 vCPUs (AMD EPYC).", "Together these used 96 vCPU-minutes."]}}